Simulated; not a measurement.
{"formula": "LaZrZn2", "space_group": "P4/mmm", "property": "orbital make-up of the electronic states", "method": {"name": "r²SCAN, with Löwdin's projections of the states", "program": "our DFT code", "known_error": "In our tests on 61 crystals, our DFT code and VASP agreed within 0.05 eV on a centre and 1 point on a share nine times in ten, but another choice of orbitals often changes a share by 10 to 60% of itself, and typically moves a centre by 0.1 eV, or by 0.3 for an early metal's d and 0.7 for a metal's p."}, "notes": ["Our DFT code projects the states on free atoms' orbitals, made orthogonal by Löwdin's method, and our own script averages over energy, so counts and shares are approximate.", "A shell's centre is the mean energy of the middle 80% of its filled states, over all its element's atoms, and its marks are the means around their 10% and 90% points. Its count includes its share of the bonds, so a formally empty shell has one too.", "In our tests against measurement (in arXiv:1505.05245 and arXiv:2007.11150), r²SCAN put the d states of Zn and Cd 1.6 to 3.2 eV too high.", "Energies are from the Fermi level, and states are counted down to −12 eV, or −17 for La 5d, Zr 4d and Zn 3d. A shell may have gaps between its marks, so its centre is a mean and needn't be a level. Weight in a distant band can pull a mark far out, and the centre too.", "Densities of states are of both spins, and are converged to about 5%, except beside narrow peaks and in dips. Those at the Fermi level are averaged over about 0.1 eV, so beside a steep edge they take in its tail.", "The rest of the states lies in shells that aren't named, such as most elements' outer s, or in no orbital, as between the atoms. Most metals' empty p shells aren't projected on, so their neighbours' counts and shares take in part of that weight.", "The d shell of La is wide enough to take in part of the neighbours' states, so its weight in the filled states and at the Fermi level can be too high.", "The f shell of La is empty in the free atom, so its count is mixed in from other states, and its weight in the filled states and at the Fermi level depends much on the projection."], "values": {"filled_shells": {"La 5d": {"electrons_per_atom": 2.7, "centre_eV": -1.58, "lower_mark_eV": -4.7, "upper_mark_eV": -0.2}, "La 4f": {"electrons_per_atom": 0.2, "centre_eV": -0.99, "lower_mark_eV": -3.8, "upper_mark_eV": -0.1}, "Zr 4d": {"electrons_per_atom": 3.5, "centre_eV": -1.65, "lower_mark_eV": -4.9, "upper_mark_eV": -0.3}, "Zn 3d": {"electrons_per_atom": 9.9, "centre_eV": -7.22, "lower_mark_eV": -7.4, "upper_mark_eV": -7.0}}, "states_at_the_fermi_level_per_eV_per_atom": 0.71, "mean_states_per_eV_per_atom_in_ranges_from_the_fermi_level": {"−1.5 to 0 eV": 0.83, "−0.3 to 0 eV": 0.83, "0 to 0.3 eV": 0.73, "0 to 1.5 eV": 0.96}, "shares_at_the_fermi_level_percent": {"La 5d": 45, "Zr 4d": 32, "La 4f": 5, "Zn 3d": 1, "the rest": 18}, "states_at_the_fermi_level_per_eV_per_atom_of_its_element": {"La 5d": 1.27, "La 4f": 0.13, "Zr 4d": 0.91, "Zn 3d": 0.012}}, "structure": {"cell": {"a": 3.486, "c": 7.216}, "sites": [["La", "1a", 0, 0, 0], ["Zr", "1b", 0, 0, 0.5], ["Zn", "2h", 0.5, 0.5, 0.2979]], "relaxed_in": "r²SCAN", "starting_structure": "a calculated one from the Alexandria database"}, "ground_state": {"method": "r²SCAN", "program": "our DFT code", "energy_above_hull_meV_per_atom": 54, "magnetic_order": "none"}, "notes_on_the_results": {"notes": ["Within 1.5 eV of the Fermi level the density of states, per eV and atom and averaged over about 0.1 eV, is highest (1.50) at +1.25 eV. Within 1.5 eV of the Fermi level it is lowest (0.32) at +0.45 eV."]}, "run_times": {"this_property": ["Our DFT code, r²SCAN single point with density of states (4 atoms, 500 k-points, 3,249-point k-mesh for the density of states): 21 s on 4 vCPUs (AMD EPYC)."]}}